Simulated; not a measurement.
{"material": "amorphous Al₀.₅Si₀.₅O₁.₀₇N₀.₄₆ on Ga₂AsP", "family": "amorphous insulators on silicon, germanium and other cubic channels", "design": {"channel": "Ga2AsP", "host": "Si", "guest": "Al", "share": 0.5, "nitrogen": 0.3}, "what": "one cell of amorphous Al₀.₅Si₀.₅O₁.₀₇N₀.₄₆", "formula": "Al25N23O53Si25", "method": "Quenched from the melt with the learned potential PET-MAD, which also gave the vibrations, and relaxed with its cell in r²SCAN (our DFT code). The gap with vibrations is from one snapshot, so its difference from the gap at rest is noisy. A gap is at Γ. It passes over one filled level for every 20 anions, and up to as many empty ones that are spread over fewer than ten atoms. The optical permittivity is from r²SCAN in VASP.", "check_against_measurements": {"summary": "This method failed its check, against internal photoemission from one group on 12 channels and photoemission from seven groups on silicon. Between channels, a change in the insulator's conduction edge over the channel's valence edge was 0.68 eV off (root mean square), where 0.5 was allowed and predicting no change gives 0.70. A change of insulator was 0.69 eV off for electrons, against 0.64, and 0.87 for holes, against 0.92. Without silica, both were about twice as far off as predicting no change. Against internal photoemission, the conduction edges of insulators other than silica lay 0.5 eV too low on silicon, on average, and 0.5 eV too high on germanium. Barriers for holes were 0.7 eV too high on average, and Al₂O₃'s and HfO₂'s on silicon 0.9 to 2.3 eV too high. Nine of the alloy channels weren't compared, SiGe among them. The channel's gap, which the barrier for electrons subtracts, is unchecked, as are the density, the permittivity and the bonds.", "properties": {}}, "caveats": ["By our own rule, a cell is partly crystallised if its cations' strongest Bragg peak is over half a perfect crystal's. Glassy ones have 0.15 to 0.4 of it, and some lie between.", "The hybrid's gaps of these glasses can miss those of real films by about 2 eV either way. Silica's is 9.9 eV against a measured 8.9 (Afanas'ev and Stesmans, 2000)."], "quench_ps": 14.1, "partly_crystallised": false, "density_g_cm3": 2.56, "optical_permittivity_zz": 2.775, "gap_ev": {"r2scan": 3.875, "hse06": 4.884, "dielectric_dependent_pbe0": 6.661, "dielectric_dependent_pbe0_with_vibrations": 6.354}, "cations": {"Al": {"anions_around": 4.16, "median_bond_angstrom": 1.815}, "Si": {"anions_around": 4.0, "median_bond_angstrom": 1.675}}, "largest_force_left_ev_angstrom": 0.019, "structure_from_learned_potential": {"lattice_angstrom": [[11.836, 0.0, 0.0], [0.0, 11.836, 0.0], [0.0, 0.0, 11.836]], "sites_fractional": [["O", 0.4418, 0.121, 0.602], ["Si", 0.3784, 0.6608, 0.0398], ["O", 0.0025, 0.2886, 0.2125], ["Al", 0.2347, 0.9899, 0.8406], ["O", 0.2085, 0.9431, 0.0859], ["O", 0.9823, 0.4181, 0.5293], ["O", 0.4666, 0.2079, 0.8124], ["O", 0.7066, 0.1527, 0.393], ["Al", 0.7991, 0.7679, 0.9691], ["Al", 0.3514, 0.9216, 0.0511], ["O", 0.2115, 0.5877, 0.2852], ["O", 0.6464, 0.6974, 0.0193], ["N", 0.8638, 0.5072, 0.743], ["N", 0.6587, 0.3899, 0.7222], ["Si", 0.6787, 0.9877, 0.8681], ["O", 0.0307, 0.6809, 0.8027], ["Si", 0.5641, 0.5979, 0.9686], ["N", 0.9427, 0.0778, 0.636], ["Al", 0.2619, 0.4824, 0.3727], ["Al", 0.8229, 0.766, 0.465], ["Al", 0.6702, 0.7646, 0.1542], ["Si", 0.3627, 0.0385, 0.3387], ["Si", 0.5738, 0.6816, 0.4013], ["Si", 0.9455, 0.5784, 0.8364], ["Al", 0.8628, 0.4894, 0.4541], ["Al", 0.3089, 0.0582, 0.5906], ["O", 0.8471, 0.8763, 0.5616], ["Al", 0.126, 0.0516, 0.4249], ["Si", 0.4403, 0.6569, 0.7517], ["Al", 0.5601, 0.0879, 0.4989], ["O", 0.8331, 0.0437, 0.2325], ["N", 0.4328, 0.2915, 0.1836], ["O", 0.4615, 0.7259, 0.4721], ["N", 0.0242, 0.6477, 0.1574], ["Al", 0.8958, 0.5925, 0.0849], ["O", 0.343, 0.2935, 0.9695], ["O", 0.1849, 0.2249, 0.1164], ["O", 0.9998, 0.8742, 0.1565], ["O", 0.6585, 0.5219, 0.9024], ["Al", 0.5398, 0.1334, 0.7133], ["Si", 0.9231, 0.3827, 0.9697], ["O", 0.6583, 0.7567, 0.4916], ["N", 0.3988, 0.7866, 0.1077], ["O", 0.6409, 0.0543, 0.9809], ["Al", 0.8035, 0.1257, 0.6822], ["Al", 0.7119, 0.3055, 0.6111], ["Si", 0.1547, 0.5862, 0.1605], ["Si", 0.9402, 0.7569, 0.2096], ["O", 0.9057, 0.4656, 0.315], ["Si", 0.7178, 0.2956, 0.3808], ["N", 0.8976, 0.8164, 0.3335], ["O", 0.7717, 0.0612, 0.8065], ["N", 0.443, 0.6596, 0.9001], ["O", 0.0082, 0.4794, 0.9092], ["N", 0.7498, 0.3807, 0.484], ["O", 0.4048, 0.467, 0.3319], ["O", 0.5786, 0.3222, 0.3517], ["O", 0.1476, 0.4478, 0.1286], ["O", 0.2447, 0.6278, 0.0612], ["Si", 0.5173, 0.2154, 0.2699], ["O", 0.5597, 0.9965, 0.7852], ["Si", 0.3224, 0.4525, 0.6298], ["Al", 0.0971, 0.1755, 0.9863], ["Si", 0.8903, 0.3723, 0.2182], ["O", 0.0571, 0.2851, 0.6947], ["N", 0.6586, 0.1566, 0.6139], ["O", 0.3332, 0.5756, 0.6977], ["O", 0.406, 0.9134, 0.2949], ["Al", 0.9409, 0.9551, 0.2746], ["O", 0.8444, 0.2717, 0.6721], ["O", 0.1723, 0.3581, 0.3274], ["O", 0.0674, 0.0414, 0.2903], ["N", 0.5934, 0.9057, 0.1492], ["O", 0.9438, 0.8423, 0.9359], ["O", 0.2895, 0.3437, 0.7431], ["Si", 0.7439, 0.45, 0.8178], ["O", 0.4634, 0.4291, 0.8229], ["N", 0.4586, 0.4173, 0.5873], ["N", 0.4742, 0.5511, 0.0804], ["Si", 0.0474, 0.1669, 0.6135], ["Al", 0.1875, 0.2335, 0.761], ["O", 0.8085, 0.359, 0.898], ["O", 0.0728, 0.2023, 0.4799], ["Al", 0.4448, 0.4433, 0.1843], ["O", 0.1331, 0.8834, 0.8851], ["O", 0.863, 0.6331, 0.9354], ["N", 0.8208, 0.7303, 0.1276], ["N", 0.2722, 0.0309, 0.4473], ["Si", 0.745, 0.1407, 0.2529], ["Al", 0.1073, 0.3551, 0.4715], ["Al", 0.0614, 0.9149, 0.0254], ["O", 0.4322, 0.0599, 0.0722], ["Si", 0.5369, 0.4538, 0.7053], ["Al", 0.3515, 0.2026, 0.091], ["Al", 0.5118, 0.4379, 0.4392], ["Al", 0.9367, 0.3862, 0.6696], ["N", 0.8816, 0.4403, 0.0934], ["N", 0.2305, 0.4384, 0.5216], ["N", 0.4735, 0.1238, 0.3691], ["Si", 0.3956, 0.3151, 0.8482], ["Al", 0.4356, 0.9092, 0.7749], ["O", 0.0128, 0.8754, 0.7064], ["N", 0.1887, 0.133, 0.8739], ["Si", 0.4846, 0.8326, 0.2157], ["N", 0.7872, 0.2811, 0.2567], ["N", 0.4698, 0.7869, 0.6907], ["O", 0.545, 0.9414, 0.5304], ["O", 0.0454, 0.061, 0.0607], ["O", 0.3102, 0.9707, 0.7111], ["Al", 0.1574, 0.0581, 0.172], ["Si", 0.9602, 0.9396, 0.5964], ["O", 0.8525, 0.6271, 0.4875], ["O", 0.3579, 0.9241, 0.9032], ["O", 0.1829, 0.1343, 0.6443], ["Si", 0.1289, 0.3323, 0.1959], ["O", 0.7183, 0.8612, 0.8902], ["O", 0.5527, 0.5895, 0.7084], ["Si", 0.0252, 0.8164, 0.8252], ["Si", 0.5747, 0.0366, 0.0985], ["Si", 0.5313, 0.8103, 0.5586], ["O", 0.5993, 0.5503, 0.4135], ["N", 0.5708, 0.7282, 0.2688], ["O", 0.2906, 0.0949, 0.2316], ["O", 0.0536, 0.9506, 0.4988], ["O", 0.9971, 0.2725, 0.9649], ["N", 0.6171, 0.1433, 0.1872]]}, "structure_after_r2scan": {"lattice_angstrom": [[11.798, -0.059, 0.245], [-0.059, 11.745, 0.066], [0.245, 0.066, 11.926]], "sites_fractional": [["O", 0.4428, 0.1219, 0.5981], ["Si", 0.3784, 0.6639, 0.0389], ["O", 0.0045, 0.2909, 0.2159], ["Al", 0.2375, 0.9945, 0.8439], ["O", 0.2082, 0.9471, 0.086], ["O", 0.984, 0.4175, 0.5248], ["O", 0.4622, 0.2056, 0.8068], ["O", 0.6974, 0.1483, 0.3916], ["Al", 0.7974, 0.767, 0.97], ["Al", 0.3518, 0.9239, 0.0515], ["O", 0.2129, 0.5898, 0.282], ["O", 0.6485, 0.6979, 0.02], ["N", 0.8689, 0.5085, 0.7436], ["N", 0.6611, 0.3926, 0.7213], ["Si", 0.6788, 0.9866, 0.8649], ["O", 0.0363, 0.6828, 0.8063], ["Si", 0.5647, 0.6013, 0.967], ["N", 0.9415, 0.0754, 0.6307], ["Al", 0.2638, 0.4884, 0.3732], ["Al", 0.821, 0.763, 0.469], ["Al", 0.6692, 0.7636, 0.1555], ["Si", 0.3605, 0.0376, 0.3399], ["Si", 0.5718, 0.6819, 0.4002], ["Si", 0.9482, 0.5783, 0.8367], ["Al", 0.8642, 0.4873, 0.452], ["Al", 0.3097, 0.0564, 0.5907], ["O", 0.8446, 0.869, 0.5692], ["Al", 0.1255, 0.0431, 0.4267], ["Si", 0.4417, 0.657, 0.7514], ["Al", 0.5625, 0.0901, 0.4922], ["O", 0.8312, 0.0405, 0.234], ["N", 0.4352, 0.2938, 0.1836], ["O", 0.4595, 0.7249, 0.4748], ["N", 0.0222, 0.6459, 0.1582], ["Al", 0.8964, 0.592, 0.0844], ["O", 0.3459, 0.2929, 0.9717], ["O", 0.1864, 0.2254, 0.1198], ["O", 0.9985, 0.8732, 0.1584], ["O", 0.6579, 0.5254, 0.8981], ["Al", 0.5382, 0.1312, 0.7085], ["Si", 0.9193, 0.3809, 0.9686], ["O", 0.6565, 0.7573, 0.4875], ["N", 0.3992, 0.7887, 0.1074], ["O", 0.6409, 0.0542, 0.9771], ["Al", 0.8025, 0.1258, 0.6766], ["Al", 0.7126, 0.3057, 0.6107], ["Si", 0.1541, 0.5883, 0.161], ["Si", 0.9363, 0.7544, 0.2114], ["O", 0.9028, 0.4683, 0.3114], ["Si", 0.7151, 0.2934, 0.3803], ["N", 0.8933, 0.8133, 0.3353], ["O", 0.7734, 0.0626, 0.8027], ["N", 0.446, 0.663, 0.8989], ["O", 0.0086, 0.4771, 0.9063], ["N", 0.7491, 0.3774, 0.4808], ["O", 0.4079, 0.4711, 0.3325], ["O", 0.578, 0.3228, 0.3501], ["O", 0.1518, 0.4493, 0.129], ["O", 0.2428, 0.6339, 0.0586], ["Si", 0.5171, 0.2167, 0.2678], ["O", 0.5618, 0.995, 0.7841], ["Si", 0.3239, 0.4534, 0.6297], ["Al", 0.0969, 0.1788, 0.9903], ["Si", 0.8914, 0.3728, 0.218], ["O", 0.0572, 0.2854, 0.6915], ["N", 0.6605, 0.1561, 0.611], ["O", 0.3344, 0.5758, 0.6994], ["O", 0.4018, 0.9121, 0.2946], ["Al", 0.9385, 0.9533, 0.2767], ["O", 0.8445, 0.273, 0.669], ["O", 0.1758, 0.3604, 0.3281], ["O", 0.0652, 0.0379, 0.2955], ["N", 0.5945, 0.9058, 0.1493], ["O", 0.9426, 0.8435, 0.9413], ["O", 0.288, 0.3443, 0.7441], ["Si", 0.7448, 0.4507, 0.816], ["O", 0.4621, 0.4291, 0.8206], ["N", 0.4616, 0.4182, 0.5874], ["N", 0.472, 0.5536, 0.0782], ["Si", 0.049, 0.1649, 0.6132], ["Al", 0.1841, 0.2335, 0.7596], ["O", 0.8051, 0.3602, 0.8992], ["O", 0.0791, 0.1999, 0.4804], ["Al", 0.4466, 0.4466, 0.1854], ["O", 0.1335, 0.8862, 0.887], ["O", 0.864, 0.6319, 0.9366], ["N", 0.8199, 0.7278, 0.1293], ["N", 0.271, 0.026, 0.4516], ["Si", 0.743, 0.1383, 0.2513], ["Al", 0.1122, 0.3531, 0.4731], ["Al", 0.0616, 0.9178, 0.0285], ["O", 0.434, 0.0604, 0.0749], ["Si", 0.5389, 0.4551, 0.7032], ["Al", 0.3548, 0.2041, 0.0934], ["Al", 0.5125, 0.4385, 0.4378], ["Al", 0.9387, 0.3876, 0.6671], ["N", 0.8798, 0.4386, 0.0929], ["N", 0.2338, 0.4395, 0.5225], ["N", 0.4713, 0.1237, 0.3672], ["Si", 0.3931, 0.3136, 0.8466], ["Al", 0.4363, 0.9083, 0.776], ["O", 0.0081, 0.8778, 0.7132], ["N", 0.1884, 0.1368, 0.8754], ["Si", 0.4815, 0.832, 0.215], ["N", 0.7885, 0.2778, 0.2576], ["N", 0.47, 0.7881, 0.6893], ["O", 0.5459, 0.9424, 0.5245], ["O", 0.0446, 0.0635, 0.0675], ["O", 0.3133, 0.9717, 0.7139], ["Al", 0.1562, 0.0599, 0.1751], ["Si", 0.9579, 0.9341, 0.6001], ["O", 0.8504, 0.6234, 0.4916], ["O", 0.358, 0.9262, 0.9048], ["O", 0.1817, 0.1313, 0.6466], ["Si", 0.1324, 0.334, 0.1994], ["O", 0.7202, 0.86, 0.8877], ["O", 0.555, 0.5917, 0.7049], ["Si", 0.0261, 0.8188, 0.83], ["Si", 0.5762, 0.0371, 0.0974], ["Si", 0.5303, 0.811, 0.5563], ["O", 0.6027, 0.5512, 0.412], ["N", 0.5644, 0.7261, 0.2681], ["O", 0.2879, 0.0954, 0.2359], ["O", 0.0535, 0.9385, 0.5012], ["O", 0.9919, 0.2691, 0.9663], ["N", 0.6191, 0.1443, 0.1838]]}, "run_times": ["r²SCAN and HSE06 on the channel's crystal in our DFT code (8 atoms): 49 s on 16 vCPUs (AMD EPYC).", "melt, quench and vibrations of the glass with PET-MAD, 6 runs (126 atoms): 1,967 to 2,327 s each on 4 vCPUs (Intel Xeon).", "r²SCAN relaxation of the glass in our DFT code, 6 runs (126 atoms): 115 to 253 s each on 16 vCPUs (AMD EPYC, Intel Xeon).", "levels of the glass in our DFT code, once with HSE06 and twice with dielectric-dependent PBE0, 6 runs (126 atoms): 173 to 290 s each on 16 vCPUs (AMD EPYC, Intel Xeon).", "melt and quench of the insulator on the channel with PET-MAD, 10 runs (250 atoms): 759 to 1,618 s each on 16 vCPUs (AMD EPYC, Intel Xeon).", "r²SCAN relaxation of the stack in our DFT code, 10 runs (250 atoms): 157 to 371 s each on 16 vCPUs (AMD EPYC, Intel Xeon)."]}